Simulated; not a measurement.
{"formula": "LaY2Mg", "space_group": "P4mm", "property": "altermagnetism and spin splitting", "method": {"name": "r²SCAN", "program": "dft", "known_error": "Its classing of a given order agreed with a second analysis for all 137 antiferromagnets in our tests, so it is as sure as the calculated order and structure."}, "notes": ["These values belong to the calculated collinear order, which may well not be the real one, and another order would have others.", "The remaining notes are on the crystal's structure and ground state.", "r²SCAN can give a metal moments that are too large, or that the real one lacks, and can choose the wrong order."], "values": {"is_altermagnet": false, "largest_spin_moment_within_a_sphere_μB": 0.18}, "structure": {"cell": {"a": 3.754, "c": 9.184}, "sites": [["La", "1a", 0, 0, 0], ["Y", "1a", 0, 0, 0.4568], ["Y", "1b", 0.5, 0.5, 0.7193], ["Mg", "1b", 0.5, 0.5, 0.243]], "relaxed_in": "r²SCAN", "starting_structure": "a calculated one from the Alexandria database"}, "ground_state": {"method": "r²SCAN", "program": "dft", "energy_above_hull_meV_per_atom": 33, "magnetic_order": "antiferromagnetic"}, "notes_on_the_results": {"notes": ["In the calculated order, spins are opposed in half of the La–La pairs at 3.75 Å and in half of the Y1–Y1 pairs at 3.75 Å. An element's sites are numbered as they come in the structure. The real crystal's pattern can be another.", "It isn't an altermagnet, since a translation takes one spin's atoms to the other's, which makes the two spins' bands the same at every k-point. None of the orders that were searched is one."]}}